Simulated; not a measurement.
{"step": "MoO2(C2H5)I* + H* → MoO2I* + C2H6*", "face": "Mo(110)", "about": "Part of a network of reactions for the thermal atomic layer deposition of Mo on itself. The slab was cut from the crystal at rev-vdW-DF2's lattice (a = 3.149 Å), and is 6.7 Å thick, with its lowest 50% of atoms held. In rev-vdW-DF2's tests of this slab with Cl, CO and an adatom, a finer k-mesh than the energies' moved an energy of adsorption by up to 0.03 eV (1.5%), a wider cell (where the site was the same) by 0.02 eV (0.8%), and more held layers by 0.02 eV (0.9%), where the percentages are of those energies' mean size. ", "method": "Plane-wave PAW DFT in our DFT code. rev-vdW-DF2 made the structures and vibrations, from starts that learned potentials proposed, and r²SCAN+rVV10, optB88-vdW and RPBE are single points on those structures. optB88-vdW is close kin to rev-vdW-DF2, so their agreement shows little, and RPBE has no dispersion, so it binds large fragments too weakly. A star marks what is adsorbed. Each fragment is alone in its cell on a clean face, where a film that grows is crowded and rough. Energies are electronic, with no zero-point energy unless they say so. The slab is Mo64, with its lowest 32 atoms held, in a cell of 1.12 nm² by 27.5 Å, with a dipole correction. Its k-mesh is 2×2 shifted for structures and 3×3 for energies, which are extrapolated from a Gaussian smearing of 0.2 eV. Each energy had a search for lower electronic states. rev-vdW-DF2's also tested for a magnet, and the other methods have spin only where it found one. Wavenumbers are with the slab held still, so by the reduced mass the stretch of a bond to one of its atoms is too low, by up to about half where that atom is much the lighter. Reactants and products are each at their lowest found, and apart, from runs that aren't among those timed here. Atoms count as bonded within 1.22 times the sum of their covalent radii plus 0.1 Å, and hollows of different stacking aren't told apart.", "search": "The learned potential PET-MAD began 36 scans and 80 guesses with the bonds half made, and refined the lowest, which it also tried at 24 other places. Another learned potential climbed from 32 copies of the lowest tops. DFT tried 3 of the lowest paths, and a lower one may exist. Moves between sites and conformers are taken to be faster than the step. One calculator jumped between all these structures, which is the likely cause of any warning on its trajectory's energy.", "known_errors": ["Against 15 barriers of small molecules on Ru, Rh, Ir and NiAl, derived from measurements (three are those of functionals that match molecular beams, one of them RPBE), the mean absolute error was 0.41 eV (46% of the mean size) in rev-vdW-DF2, 0.50 (55%) in r²SCAN+rVV10, 0.35 (39%) in optB88-vdW and 0.16 (18%) in RPBE. On average rev-vdW-DF2 put the 7 from the gas 0.56 eV (77%) too low, the 5 splittings on the surface 0.29 eV (31%) too low and the 3 recombinations 0.28 eV (22%) too high. In rev-vdW-DF2, 29 differences between them of over 0.2 eV (0.87 on average) were 58% off, and 86% had the right sign. So rev-vdW-DF2 missed our pass mark (0.2 eV and 25%, with differences under 50% off and 85% right in sign). RPBE met it. Trends between faces are barely tested. No measured case had a halogen, a precursor or a large ligand, or was on Mo or a silicide.", "In all 26 whole reactions that were checked against tabulated enthalpies (of metal halides, carbonyls and RuO₄), all four methods put the way from the gaseous precursor to the film too far uphill, by a mean 1.6 to 1.9 eV a molecule (47% to 57% of the mean size). Their spread doesn't show this error, and how it's shared among the steps is unknown.", "A random 162 steps were searched again on PET-MAD alone, about three times as hard and from another seed. In rev-vdW-DF2 its top was over 0.1 eV lower (about 14% of a typical barrier) in 24, and that much higher in 11. Only 10 of the lower ones were converged saddles that lead to the products, and those were at most 0.5 eV lower.", "As a test of the program alone, VASP made r²SCAN+rVV10 single points on the same structures for 1099 steps of smaller fragments without spin. Its barriers differed from our DFT code's by a mean 0.004 eV (0.6% of their mean size), and by at most 0.03."], "outcome": "On the lowest proposed path DFT couldn't converge this step's saddle, so the barrier is only an estimate, which may be too high or too low. The top is no stationary point: DFT relaxed it with its reacting coordinates held where PET-MAD's path was highest, and with springs on any other bond within the adsorbate that was about to part. Its distances from the slab were held too, as a first relaxation slid away from that point or was otherwise unsound. ", "reaction_energy_eV": {"rev-vdW-DF2": 0.25, "r²SCAN+rVV10": 0.4, "optB88-vdW": 0.15, "RPBE": -0.1, "range": "0.50 eV, 222% of their mean size (0.25 eV without RPBE)", "signs": "differ, but only by RPBE's"}, "in_rev-vdW-DF2": {"apart": {"MoO2(C2H5)I*": "Mo to 4 Mo; C to 1 Mo; I to 3 Mo; O to 3 Mo (×2)", "H*": "H to 3 Mo", "MoO2I*": "Mo to 4 Mo; I to 3 Mo; O to 3 Mo (×2)", "C2H6*": "no bond to the slab"}, "at_the_top": {"bonds_to_the_slab_Å": {"Mo1–Mo(s)": [2.44, 2.51, 2.73, 2.95], "I9–Mo(s)": [2.85, 2.89, 3.11], "O10–Mo(s)": [2.08, 2.11, 2.37], "O11–Mo(s)": [2.11, 2.12, 2.15]}, "own_bonds_Å": {"C2–C5": 1.53, "Mo1–I9": 2.93, "Mo1–O10": 2.1, "Mo1–O11": 2.19}, "bader_charge_e": -1.98, "bader_charges_e": {"Mo1": 0.62, "C2": 0.04, "C5": 0.04, "I9": -0.4, "O10": -1.1, "O11": -1.1}, "work_function_eV": {"clean": 4.84, "with_it": 4.37}, "d_band_centre_of_the_bonded_atoms_when_clean_eV": -0.21, "largest_move_of_a_slab_atom_Å": 0.15, "wavenumbers_cm-1": "93i 44i 36i 27i 12i 34 42 74 106 135 146 215 287 292 314 330 366 435 477 794 800 984 1179 1181 1361 1371 1449 1452 1455 1456 2943 2952 2990 3002 3015 3049"}}, "notes_on_the_results": {"doubts": ["MoO2I* is 0.47 eV higher in rev-vdW-DF2 in the lowest pose found with no bond past the usual limit."]}, "run_times": ["a search for a fragment's poses with the learned potential PET-MAD (75 atoms): 321 s on 16 vCPUs (AMD EPYC).", "a search for a step's saddles with the learned potential PET-MAD (76 atoms): 4,321 s on 16 vCPUs (Intel Xeon).", "rev-vdW-DF2 search for a saddle and its ends in our DFT code, with the learned potential PET-MAD choosing the steps, 2 runs (76 atoms): 2,851 to 3,664 s each on 16 vCPUs (AMD EPYC, Intel Xeon).", "rev-vdW-DF2 relaxation of a slab in our DFT code (64 atoms): 29 s on 16 vCPUs (AMD EPYC).", "rev-vdW-DF2 single point on a slab in our DFT code, with a search for lower electronic states, 3 runs (64 to 76 atoms): 26 to 607 s each on 16 vCPUs (AMD EPYC, Intel Xeon).", "r²SCAN+rVV10 single point on a slab in our DFT code, with a search for lower electronic states, 2 runs (64 to 76 atoms): 130 to 227 s each on 16 vCPUs (AMD EPYC).", "optB88-vdW single point on a slab in our DFT code, with a search for lower electronic states, 2 runs (64 to 76 atoms): 62 to 313 s each on 16 vCPUs (AMD EPYC, Intel Xeon).", "RPBE single point on a slab in our DFT code, with a search for lower electronic states, 2 runs (64 to 76 atoms): 35 to 106 s each on 16 vCPUs (AMD EPYC, Intel Xeon).", "searches for saddles and their ends with a learned potential, and not DFT (76 atoms): 33 s on one shared H100.", "rev-vdW-DF2 relaxation of a held top in our DFT code, with the learned potential PET-MAD choosing the steps (76 atoms): 96 s on 16 vCPUs (AMD EPYC).", "rev-vdW-DF2 force constants of an adsorbate by finite differences in our DFT code, 2 runs (76 atoms): 885 to 937 s each on 16 vCPUs (Intel Xeon)."]}